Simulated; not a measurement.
{"formula": "AgS2O6F2", "space_group": "P2_1/c", "property": "magnetic ground state among collinear orders", "method": {"name": "r²SCAN", "program": "dft", "known_error": "On insulators without a U in our tests, it told rightly whether a magnet has a net moment or is an antiferromagnet in 124 of 135, missed measured ordered moments by 0.4 μB on average, and gave an order to 9 of 22 that really have none. Its competing phases and elements may have used one too. Put on one zero, their energies agreed within 0.13 meV per atom in nine of ten, but about one magnetic run in fifty ended in another state."}, "notes": ["The moments are spins alone, and a site's is that within a sphere whose radius is about 0.4 of its atom's shortest bond.", "A label such as Ag1 counts that element's sites, in the structure's order."], "caution": "Some of these results are doubtful; see the notes after them.", "structure": {"cell": {"a": 10.24, "b": 7.819, "c": 8.965, "beta": 113.46}, "sites": [["Ag", "2a", 0, 0, 0], ["Ag", "2d", 0.5, 0, 0.5], ["S", "4e", 0.1467, 0.2193, 0.3306], ["S", "4e", 0.344, 0.7344, 0.2034], ["O", "4e", 0.0255, 0.2045, 0.174], ["O", "4e", 0.1465, 0.1186, 0.9108], ["O", "4e", 0.2101, 0.6906, 0.6798], ["O", "4e", 0.282, 0.1744, 0.3311], ["O", "4e", 0.3515, 0.6641, 0.0567], ["O", "4e", 0.4709, 0.6641, 0.7957], ["F", "4e", 0.114, 0.0833, 0.4392], ["F", "4e", 0.3585, 0.5747, 0.3134]], "relaxed_in": "r²SCAN", "starting_structure": "a calculated one from the Materials Project"}, "values": {"magnetic_order": "ferromagnetic", "kind_of_order_is_decided_in_this_method": false, "net_moment_μB_per_formula_unit": 1.0, "magnetisation_T": 0.071, "site_moments_μB": {"Ag1": 0.51, "Ag2": 0.51, "O1": 0.08, "O2": 0.09, "O5": 0.08, "O6": 0.08}, "list_of_orders": [{"order": "parallel spins", "energy_meV_per_magnetic_atom": 0}, {"order": "spins opposed in half of the Ag1–Ag2 pairs at 5.29 Å, none of the Ag1–Ag1 pairs at 5.95 Å and half of the Ag1–Ag2 pairs at 6.44 Å", "energy_meV_per_magnetic_atom": 0.4}, {"order": "spins opposed in all of the Ag1–Ag2 pairs at 5.29 Å, none of the Ag1–Ag1 pairs at 5.95 Å and all of the Ag1–Ag2 pairs at 6.44 Å", "energy_meV_per_magnetic_atom": 0.8}]}, "measured": ["The measured magnetic order is ferromagnetic (quoted by Domański et al., arXiv:2306.14163, 2023).", "A real order can be non-collinear, or repeat over a longer distance than any of the few arrangements that are calculated."], "ground_state": {"method": "r²SCAN", "program": "dft", "energy_above_hull_meV_per_atom": 0}, "notes_on_the_results": {"notes": ["By their coarse meshes of k-points, the list's energies can be several meV off.", "The magnetic order is undecided, since the lowest states are too close to rank with confidence. One of them has opposed spins and no net moment, and the values are for another.", "This is the lowest state found from 17 collinear starts. The list's distances and energies, per Ag, are from rougher runs with fewer k-points, on the structure relaxed from parallel spins. With the full k-points, and relaxed only where that promised a gain, the best other state of short period lies 0.8 meV per Ag higher. An order that turns over less often, as with two layers up and two down, lies closer to parallel spins, at +0.4 meV per Ag with the full k-points, but isn't counted as the best other state. In the rougher runs, an opposed order at +3.3 meV per Ag has a gap in r²SCAN that is 0.15 eV wider than parallel spins'. The list leaves out further states, from +3.3 up.", "Without a U, the gap in r²SCAN of a compound with moments on an open d shell can be several times too narrow."]}}